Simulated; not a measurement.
{"formula": "CaAg2Zn4", "space_group": "I4/mmm", "property": "relaxed structure and formation energy", "method": {"name": "r²SCAN", "program": "dft", "known_error": "On alloys and other crystals with few anions or none in our tests, it missed measured formation enthalpies by 0.05 eV per atom and volumes by 1.5% on average. Its competing phases and elements may have used any of our builds. Put on one zero, their energies agreed within 0.13 meV per atom in nine of ten, but about one magnetic run in fifty ended in another state."}, "notes": ["A learned potential took the relaxation's first steps, and DFT finished it. No distortion of lower symmetry was looked for, except any that an order of spins or orbitals brings, so the crystal may be unstable against one.", "The hull is built from a list of measured and predicted phases of these elements, in the same method. Most of those were relaxed by a learned potential and then loosely by DFT, which in a few left the potential's cell as it was.", "In our tests the cohesive energies of 22 transition metals missed by 0.4 eV per atom on average, and a compound carries its elements' errors in proportion.", "The states at the Fermi level are averaged over about 0.1 eV.", "The formation energy is relative to fcc Ca, fcc Ag and hcp Zn.", "Our list of phases has no other structure of this formula, so none was compared."], "values": {"formation_energy_eV_per_atom": -0.186, "energy_above_hull_meV_per_atom": 41, "cohesive_energy_eV_per_atom": 2.14, "band_gap_eV": 0.0, "states_at_fermi_level_per_eV_per_atom": 0.3, "unenhanced_sommerfeld_coefficient_mJ_per_K2_per_mol_of_atoms": 0.7, "density_g_per_cm3": 7.06, "volume_Å3_per_atom": 17.38, "magnetic_order": "none", "dimensions_of_bonding": 3, "is_polar": false, "nearest_neighbours_Å": {"Zn–Zn": 2.52, "Ag–Ag": 2.68, "Ca–Zn": 2.98}, "neighbours": {"Ca": "12 Zn (4 at 2.98 and 8 at 3.22 Å)", "Ag": "2 Ag at 2.68 Å and 8 Zn at 2.80 Å", "Zn": "4 Zn (2 at 2.52 and 2 at 2.94 Å), 4 Ag at 2.80 Å and 3 Ca (1 at 2.98 and 2 at 3.22 Å)"}, "shortest_distances_of_other_pairs_Å": {"Ca–Ag": 3.63}, "lowest_mixture_of_other_formulas": [{"formula": "CaAgZn5", "space_group": "Pnma", "share_of_atoms": 0.462, "formation_energy_eV_per_atom": -0.245, "structure_is_by_analogy": true}, {"formula": "CaAg2Zn3", "space_group": "P6/mmm", "share_of_atoms": 0.396, "formation_energy_eV_per_atom": -0.238, "structure_is_from": "Alexandria"}, {"formula": "CaAg8Zn4", "space_group": "I4/mmm", "share_of_atoms": 0.143, "formation_energy_eV_per_atom": -0.14, "structure_is_from": "OQMD"}], "energy_above_that_mixture_meV_per_atom": 41}, "structure": {"cell": {"a": 6.738, "c": 5.359}, "sites": [["Ca", "2a", 0, 0, 0], ["Ag", "4d", 0, 0.5, 0.25], ["Zn", "8h", 0.313, 0.313, 0]], "relaxed_in": "r²SCAN", "before_relaxation": {"source": "a calculated one from the Alexandria database", "space_group": "I4/mmm", "cell": {"a": 6.826, "c": 5.43}, "sites": [["Ca", "2a", 0, 0, 0], ["Ag", "4d", 0, 0.5, 0.25], ["Zn", "8h", 0.3121, 0.3121, 0]]}}, "notes_on_the_results": {"notes": ["No lower state came from starting with parallel spins.", "Its electrons could fill whole bands, but these overlap the next by at least 1.94 eV."]}, "run_times": {"relaxation_and_ground_state": ["The learned potential PET-MAD, first guess at the structure, which DFT may not use (7 atoms): 11 s on 4 vCPUs (AMD EPYC).", "r²SCAN single point, 5 runs (7 atoms): from 7 s (96 k-points, spin-polarised) to 9 s (256 k-points, spin-polarised, light settings) on 4 vCPUs (AMD EPYC), summing to 40 s.", "r²SCAN relaxation (7 atoms, 7×7×7 k-mesh, 5 steps): 14 s on 4 vCPUs (AMD EPYC).", "r²SCAN relaxation (7 atoms, 9×9×9 k-mesh, 4 steps): 8 s on 16 vCPUs (AMD EPYC).", "r²SCAN single point with band energies (7 atoms, 320 k-points, bands at 163 k-points): 16 s on 4 vCPUs (AMD EPYC).", "Together these used 7.5 vCPU-minutes."]}}